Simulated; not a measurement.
{"formula": "CoP4O12", "space_group": "P2_1", "property": "altermagnetism and spin splitting", "method": {"name": "r²SCAN+U (U = 2.3 eV on Co)", "program": "dft", "known_error": "Its classing of a given order agreed with a second analysis for all 137 antiferromagnets in our tests, so it is as sure as the calculated order and structure."}, "notes": ["These values belong to the calculated collinear order, which may well not be the real one, and another order would have others.", "In the calculated order, spins are opposed in all of the Co–Co pairs at 5.22 Å and in none at 6.56 Å. The real crystal's pattern can be another.", "The remaining notes are on the crystal's structure and ground state.", "In our tests on oxides, the gap in r²SCAN with a U missed measured ones by 0.5 eV on average, and was about as often too wide as too narrow.", "r²SCAN+U can choose the wrong magnetic order, or give one to a crystal that really has none."], "structure": {"cell": {"a": 5.217, "b": 13.117, "c": 7.211, "beta": 100.1}, "sites": [["Co", "2a", 0.0058, -0.0011, 0.0108], ["P", "2a", 0.3263, 0.5943, 0.3748], ["P", "2a", 0.3775, 0.931, 0.3934], ["P", "2a", 0.4792, 0.3649, 0.9613], ["P", "2a", 0.4855, 0.1379, 0.9678], ["O", "2a", 0.1193, 0.5269, 0.2672], ["O", "2a", 0.1222, 0.9589, 0.274], ["O", "2a", 0.2008, 0.6925, 0.4242], ["O", "2a", 0.2236, 0.3747, 0.0236], ["O", "2a", 0.2288, 0.1269, 0.0275], ["O", "2a", 0.2888, 0.5763, 0.9339], ["O", "2a", 0.299, 0.9293, 0.9432], ["O", "2a", 0.3899, 0.8681, 0.5648], ["O", "2a", 0.4176, 0.7517, 0.0123], ["O", "2a", 0.4397, 0.3815, 0.7393], ["O", "2a", 0.4506, 0.1171, 0.7444], ["O", "2a", 0.476, 0.5398, 0.5537]], "relaxed_in": "r²SCAN+U (U = 2.3 eV on Co)", "starting_structure": "a calculated one from the Alexandria database"}, "values": {"is_altermagnet": false, "largest_spin_moment_within_a_sphere_μB": 3.09, "best_other_order_less_best_altermagnet_meV_per_magnetic_atom": -14}, "ground_state": {"method": "r²SCAN+U", "program": "dft", "energy_above_hull_meV_per_atom": 88, "magnetic_order": "antiferromagnetic", "kind_of_order_is_decided_in_this_method": false}, "notes_on_the_results": {"notes": ["It isn't an altermagnet, since a translation takes one spin's atoms to the other's, which makes the two spins' bands the same at every k-point. Of the orders that were searched, the best altermagnet lies 14 meV per Co higher. That compares the best order of each sort on the structure and k-points of the search's rougher runs, and so leaves out what each gains by relaxing."]}}